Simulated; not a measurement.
{"material": "amorphous Si₈₂Al₁₈ oxynitride with 67% N", "nominal_atomic_percent": {"Al": 7.41, "N": 39.44, "O": 19.42, "Si": 33.73}, "how_its_cells_were_made": "The learned potential PET-MAD-S 1.6 cooled 6 melts of about 100 atoms (starting temperature 3600 to 4200 K) at 79 to 92 K/ps, with its pressure corrected to DFT's, to 45% of their starting temperature, and then to 300 K in a few ps. VASP, in r²SCAN+rVV10 without spin, then relaxed each glass's atoms and volume at 0 K. Springs kept the hot anions from pairing. So fast a quench leaves more disorder than a real glass has, and the composition may really crystallise or unmix.", "cell": "Number 2 of 6. One cell's values scatter about the glass's.", "atoms_in_the_cell": {"Al": 7, "N": 39, "O": 20, "Si": 34}, "structure": {"method": "A learned potential's quench, last relaxed in r²SCAN+rVV10 by our DFT code.", "cubic_cell_side_angstrom": 10.457, "positions_angstrom": {"Al": [[7.7, 3.68, 4.08], [6.25, 8.31, 5.88], [2.52, 3.44, 3.0], [0.77, 1.31, 0.03], [5.11, 10.11, 3.77], [9.6, 3.59, 9.22], [1.95, 3.8, 8.51]], "N": [[9.11, 3.98, 2.93], [10.35, 1.77, 1.6], [1.4, 4.89, 2.9], [4.46, 5.76, 2.62], [3.5, 6.28, 5.9], [1.36, 7.05, 7.3], [5.9, 5.75, 4.47], [3.36, 5.24, 8.36], [2.73, 8.81, 5.82], [0.19, 8.34, 4.72], [5.97, 9.38, 7.41], [3.54, 2.89, 9.06], [4.4, 10.37, 2.11], [1.47, 10.13, 2.74], [5.5, 1.93, 0.36], [3.69, 3.79, 4.38], [7.99, 9.0, 5.83], [8.0, 2.21, 5.15], [5.09, 8.21, 4.3], [8.44, 0.73, 7.61], [0.56, 7.34, 2.02], [9.14, 6.3, 7.49], [2.54, 1.13, 0.53], [8.93, 8.67, 0.78], [10.37, 0.02, 9.41], [3.5, 3.55, 1.4], [9.48, 0.23, 3.92], [8.29, 3.2, 0.11], [3.73, 7.91, 8.71], [10.43, 7.5, 9.71], [2.09, 3.62, 6.59], [2.53, 7.53, 3.41], [5.94, 4.83, 0.62], [2.94, 6.26, 0.69], [0.98, 2.52, 4.02], [6.52, 7.36, 1.8], [8.86, 3.57, 7.55], [0.02, 1.69, 6.67], [6.47, 6.79, 6.98]], "O": [[7.84, 1.83, 2.46], [6.92, 10.08, 1.29], [8.7, 5.98, 0.95], [2.61, 8.92, 0.62], [6.12, 3.71, 8.81], [0.47, 4.97, 8.93], [5.05, 4.28, 6.64], [7.12, 6.71, 9.57], [5.05, 9.86, 9.97], [2.22, 0.96, 5.7], [3.57, 0.01, 7.77], [10.19, 4.74, 5.28], [0.67, 2.68, 9.37], [4.59, 0.28, 5.26], [8.32, 8.68, 8.49], [7.7, 4.78, 5.64], [0.28, 9.48, 7.08], [6.17, 3.47, 3.29], [6.77, 0.01, 3.88], [8.3, 8.38, 3.3]], "Si": [[5.52, 0.28, 0.84], [5.03, 4.49, 3.65], [3.1, 7.67, 10.26], [5.6, 6.89, 3.21], [4.24, 5.06, 1.1], [9.57, 9.02, 9.71], [8.94, 2.75, 1.69], [3.46, 7.63, 4.81], [1.08, 8.39, 6.21], [9.1, 9.1, 4.55], [9.11, 4.87, 6.52], [7.71, 7.05, 8.11], [4.57, 4.02, 8.36], [0.17, 6.48, 8.37], [3.35, 4.5, 5.86], [7.06, 6.16, 0.64], [3.06, 6.7, 7.55], [2.79, 10.29, 1.57], [6.22, 5.44, 6.06], [0.1, 4.18, 3.74], [4.65, 9.45, 8.47], [7.61, 9.79, 7.29], [7.63, 8.75, 1.85], [3.33, 10.4, 6.16], [9.81, 7.19, 0.87], [0.34, 1.0, 3.08], [7.96, 1.06, 3.9], [1.09, 8.48, 3.24], [1.35, 2.29, 5.78], [1.96, 6.35, 2.26], [6.54, 3.29, 10.37], [8.78, 2.12, 6.64], [10.19, 0.4, 7.73], [3.73, 2.33, 0.2]]}}, "density": {"method": "The volume that VASP's r²SCAN+rVV10 gave after the learned potential's quench.", "known_error": "It was 4% from the measured density (root mean square) in 45 oxide glasses and dense films.", "g_per_cm3": 2.92}, "thermal_conductivity": {"method": "Calculated by the harmonic theory of Allen and Feldman, in r²SCAN+rVV10 without spin, by our plane-wave PAW DFT code. That relaxed the cell's atoms again at its volume, to 0.003 eV/Å, and found its force constants by perturbation theory, at 500 eV and Γ. They were interpolated to 4×4×4 wavevectors, with the long-ranged forces of the Born charges. A mode's diffusivity sums its couplings to the others by the heat flux, and we gave that sum's delta function a Gaussian's standard deviation of 1.7 meV, which is four spacings of the lower half of the modes. The modes have Bose–Einstein statistics, and the structure is frozen at every temperature. Anharmonicity, the long free paths of sound waves, any electrons' heat and a film's interfaces are left out.", "known_error": "It usually reads low, and it failed its check on films. For about 55 bulk oxide glasses at room temperature, it gave a median 0.8 of the measured value, and 0.65 to 1.1 for eight in ten. About a quarter of those were measured as diffusivities, which we multiplied by our own heat capacities. For 19 oxide and nitride films the median was 0.8 too, but that range was 0.5 to 1.6, and it predicted the changes between one laboratory's films no better than assuming none. In–Zn and In–Ga–Zn oxides read 0.45 to 0.75, and no oxide of Hf or Zr could be checked. Other temperatures are nearly unchecked, and the cold values can be much lower still, as Si₃N₄'s was at 100 K.", "cautions": ["Some of these results are doubtful; see the notes after them."], "at_300_k_w_per_m_k": 1.33, "along_x_y_and_z_at_300_k_w_per_m_k": [1.32, 1.23, 1.42], "by_temperature_w_per_m_k": {"100 K": 0.49, "150 K": 0.789, "200 K": 1.02, "250 K": 1.19, "300 K": 1.33, "400 K": 1.5, "500 K": 1.61, "600 K": 1.68}, "notes_on_the_results": {"cautions": ["In this cell, halving or doubling the Gaussian changes the value at 100 K by 15%."]}}, "dielectric_response": {"method": "Perturbation theory in r²SCAN+rVV10 by our DFT code, on a shifted 2×2×2 mesh, with the ions' part from the harmonic modes at Γ. One soft mode can dominate that part in a cell.", "known_error": "These weren't themselves checked against measurements. In 356 oxide cells both constants were a median 2% above those of a method in VASP, whose static constant erred by about 25% against measured oxides. That one was 1.6 to 1.8 times too high for five of nine films with much La or Zr, and only 0.4 to 0.6 of the four highest measured constants, those of Nb₂O₅, SrTa₂O₆, LaLuO₃ and a bismuth borate.", "electronic_dielectric_constant": 3.52, "static_dielectric_constant": 7.44, "mean_born_charges_e": {"Al": 2.76, "N": -2.32, "O": -1.99, "Si": 3.26}}, "run_times": ["r²SCAN+rVV10 relaxation, perturbation theory with a field and Allen–Feldman sums in our DFT code (100 atoms): 340 s on 16 vCPUs (AMD EPYC)."]}